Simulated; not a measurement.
{"formula": "RbAgSb2S4", "space_group": "C2/c", "property": "band gap under pressure", "method": {"name": "r²SCAN+rVV10, from cells of slightly less and more volume with the shape and atoms relaxed, at 0 K", "program": "dft", "known_error": "In our tests of r²SCAN on nine mostly stiff crystals without moments, the gap's dE/d ln V was on average 1.0 eV from the measured one and its dE/dP 7 meV per GPa, though a soft crystal's error per GPa can be many times that."}, "notes": ["The slopes leave out spin–orbit coupling, which can change them.", "The remaining notes are on the crystal's structure and ground state.", "r²SCAN+rVV10 puts Cu's and Ag's filled d levels too high, so such a compound's gap is typically 0.6 to 1.1 eV too narrow, and can close."], "values": {"gap_slope_with_pressure_meV_per_GPa": -81.1, "gap_slope_with_log_volume_eV": 1.62, "least_direct_gap_slope_with_log_volume_eV": 1.6, "hydrostatic_bulk_modulus_GPa": 20.0}, "structure": {"cell": {"a": 7.247, "b": 11.241, "c": 11.409, "beta": 106.57}, "sites": [["Rb", "4e", 0, 0.0177, 0.25], ["Ag", "4e", 0, 0.4091, 0.25], ["Sb", "8f", 0.0351, 0.3446, 0.9347], ["S", "8f", 0.1944, 0.2658, 0.1386], ["S", "8f", 0.2117, 0.4684, 0.4494]], "relaxed_in": "r²SCAN+rVV10", "starting_structure": "a guess, made by putting other elements into another crystal's structure, and relaxing or resizing it with learned potentials"}, "ground_state": {"method": "r²SCAN+rVV10", "program": "dft", "energy_above_hull_meV_per_atom": 10, "band_gap_eV": 1.5, "band_gap_with_spin_orbit_eV": 1.49, "magnetic_order": "none"}, "notes_on_the_results": {"notes": ["With 2% less and more volume (steps of 0.02 in ln V), and the shape and atoms relaxed, the pressure changes by +0.42 and −0.38 GPa, which is a bulk modulus of 20.0 GPa. Each 1% of volume changes a by 0.56%, b by 0.24% and c by 0.11%, and the angles too.", "The r²SCAN+rVV10 gap changes by −32 meV when squeezed and by +33 meV when stretched, so dE/d ln V is 1.62 eV and dE/dP is −81.1 meV per GPa.", "The least direct gap changes by −32 meV when squeezed and by +32 meV when stretched, so its dE/d ln V is 1.60 eV and its dE/dP is −80.1 meV per GPa."]}, "run_times": {"this_property": ["r²SCAN+rVV10 relaxation in a fixed cell, 9 runs (16 atoms, 96 k-points): from 15 s (1 step) to 71 s (7 steps) on 16 vCPUs, summing to 4.2 min.", "r²SCAN+rVV10 single point with band energies, 3 runs (16 atoms, 24 k-points, bands at 55 k-points): 6 to 17 s each on 16 vCPUs, summing to 36 s.", "Together these used 77 vCPU-minutes."]}}